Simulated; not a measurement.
{"formula": "La6NiSb2", "space_group": "P-62m", "property": "Mössbauer parameters", "of": {"nucleus": "121Sb"}, "method": {"name": "r²SCAN+rVV10", "program": "dft", "known_error": "In our tests its isomer shifts missed 16 measured ones by 0.5 mm/s on average, and its quadrupole couplings missed 83 measured ones of various elements, three of them Sb's, by 10% in the median."}, "notes": ["The parameters are for atoms at rest. Velocities are for the γ ray of 37.13 keV. The coupling is eQVzz, for the ground level's tabulated quadrupole moment Q of −543 mb (Stone, IAEA, INDC(NDS)-0833, 2021).", "The hyperfine field rests on the calculated magnetic order, leaves out its orbital and dipolar parts, and isn't given as a value. At Sb in Pd₂MnSb it was 15% too large (Phys. Rev. C 13, OSTI 7362589).", "The isomer shift is against InSb, from the density at the nucleus by a straight line that is fitted to the measured shifts of 16 sites. In our tests that line put InSb itself at +0.47 mm/s, and not at zero. How well it ranks similar crystals hasn't been tested.", "Spin–orbit coupling is left out, which can move the gradients at and beside Sb. In our tests it moved some heavy elements' by next to nothing, and Bi's in Bi₂Se₃ by over half.", "The gradients are those of the magnetic state, whose order, uneven filling of the orbitals or slight distortion can give a site a gradient or an asymmetry that the structure's symmetry forbids.", "The remaining notes are on the crystal's structure and ground state.", "r²SCAN+rVV10 can give a metal moments that are too large, or that the real one lacks, and can choose the wrong order."], "caution": "Some of these results are doubtful; see the notes after them.", "values": {"sites": {"Sb": {"isomer_shift_mm_per_s": 1.32, "quadrupole_coupling_mm_per_s": 0.88, "Vzz_1e21_V_per_m2": -2.01, "asymmetry": 0.68, "Vzz_axis": "along c", "contact_hyperfine_field_T": null}}}, "structure": {"cell": {"a": 8.695, "c": 4.217}, "sites": [["La", "3f", 0.4169, 0, 0], ["La", "3g", 0.7658, 0, 0.5], ["Ni", "1a", 0, 0, 0], ["Sb", "2d", "1/3", "2/3", 0.5]], "relaxed_in": "r²SCAN+rVV10", "starting_structure": "a calculated one from the Alexandria database"}, "ground_state": {"method": "r²SCAN+rVV10", "program": "dft", "energy_above_hull_meV_per_atom": 38, "magnetic_order": "ferrimagnetic", "kind_of_order_is_decided_in_this_method": false}, "notes_on_the_results": {"notes": ["At Sb, a coarser mesh of k-points changes the quadrupole coupling by 0.21 mm/s.", "At Sb the calculation gives a contact hyperfine field of +1.7 T, counted as positive along the crystal's net spin moment.", "By Löwdin's projections, Sb's valence shell holds 1.51 s and 3.75 p electrons, of which the p orbital along the axis of Vzz holds 1.27 electrons, and the two across it 1.24 each on average. These counts move charge from anions to cations, so they compare only between sites with like neighbours, and to about 0.03 electron. In our tests an imbalance of under 0.2 electron followed the gradient poorly. In a few test crystals an s electron was worth about −19 mm/s of shift, and a p electron +1.", "The remaining notes are on the crystal's structure and ground state.", "The magnetic order is undecided, since the lowest states are too close to rank with confidence.", "In its magnetic order, a distortion strains the crystal by up to 0.4% and shifts atoms by up to 0.03 Å, which is averaged out in the structure that is given."]}, "run_times": {"this_property": ["r²SCAN+rVV10 single point with electric field gradients (9 atoms, 1,440 k-points, spin-polarised): 16 min on 32 vCPUs (AMD EPYC).", "r²SCAN+rVV10 single point with electric field gradients (9 atoms, 660 k-points, spin-polarised): 7.6 min on 16 vCPUs (AMD EPYC).", "r²SCAN+rVV10 single point, 2 runs (9 atoms, 360 k-points, spin-polarised): 1.9 to 5.4 min each on 16 vCPUs (AMD EPYC).", "Together these used 12 vCPU-hours."]}}